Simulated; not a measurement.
{"material": "amorphous Bi₆₇W₃₃ oxide", "family": "optical oxide films and glasses", "design": {"base": "Bi", "second": "W", "second_percent": 33, "third": null, "third_percent": 0, "fourth": null, "fourth_percent": 0}, "nominal_atomic_percent": {"Bi": 22.37, "O": 66.61, "W": 11.02}, "method": "One cell of this glass, which learned potentials quenched from the melt and DFT then relaxed. One cell's values scatter about the glass's. Springs kept the hot anions from pairing. So fast a quench leaves more disorder than a real glass has, and the composition may really crystallise or unmix. VASP then calculated the cells in r²SCAN+rVV10 at one k-point, without spin. A cell counts as relaxed if no force is over 0.15 eV/Å. A learned potential proposes how the ions follow a strain or a field, and directions in which it slides are pinned. That can leave one cell's modulus a fifth too high. The moduli are Voigt's averages, an upper bound. Neighbours are counted within 1.32 times the cation's usual distance to its three nearest anions, and their means are over the cations. The mean bond length averages each kind of bond's median. The formation energy is from the elements' crystals and molecules, whose runs had their own cutoff and k-meshes, with no correction. The electrons' responses are plain r²SCAN's. ε∞ and the Born charges are from our DFT code, by perturbation theory on a 3×3×3 mesh, and the ions' part of κ from its r²SCAN+rVV10 forces at one k-point. For the charges and the ions' part, our DFT code first relaxed each cell's atoms and volume again, in r²SCAN+rVV10. ε∞, the other values and any relaxed structure shown are of the cells as VASP had relaxed them. The spectrum is VASP's, of independent electrons on a 2×2×2 mesh, with the empty bands raised by HSE06's shift. Tauc's line is fitted where α is 30,000 to 200,000 per cm, and no gap is given where it ends well below the cells' lowest transitions. The index is at 633 nm, from our DFT code's ε∞, with that spectrum's dispersion.", "check_against_measurements": {"summary": "Against measurements on dense films and bulk glasses of oxides and oxynitrides, this method's mean error, and its root-mean-square error in a change, were: density 1% low and 5% (45 cases); Young's modulus 18% low and 21% (29 cases); index 1% high and 3% (34 cases); dielectric constant κ 3% low and 37% (76 cases); Tauc gap 13% low and 23% (31 cases, and 1 with no value). Over amorphous materials of all sorts, they were 1% high and 2% for 50 bond lengths, and 1% high and 13% for 53 coordination numbers. No formation energy or thermal conductivity was compared. Those cases had ε∞, the Born charges and the forces from VASP, so the index and κ with our DFT code's haven't been compared with measurements.", "properties": {"density": {"bar": "met", "least_change_taken_as_resolved": "12%"}, "Young's modulus": {"bar": "missed, with an error in a change of 21% (23% among films), against a bar of 11% and 64% for predicting no change", "least_change_taken_as_resolved": "26%"}, "refractive index": {"bar": "missed, with an error in a change of 4.1% among films, against a bar of 3.5% and 19% for predicting no change", "least_change_taken_as_resolved": "7%"}, "dielectric constant κ": {"bar": "missed, with an error in a change of 37% (45% among films), against a bar of 15% and 90% for predicting no change", "least_change_taken_as_resolved": "57%"}, "Tauc gap": {"bar": "missed, with an error in a change of 23%, against a bar of 9% and 39% for predicting no change", "least_change_taken_as_resolved": "26%"}, "mean bond length": {"bar": "missed, with an error in a change of 2.7% among films, against a bar of 2% and 22% for predicting no change", "least_change_taken_as_resolved": "4%"}, "mean coordination number": {"bar": "missed, with an error in a change of 13% (15% among films), against a bar of 10% and 69% for predicting no change", "least_change_taken_as_resolved": "17%"}}}, "atoms_in_the_cell": {"Bi": 22, "O": 66, "W": 11}, "density_g_per_cm3": 8.08, "youngs_modulus_gpa": 50.722, "mean_coordination": 5.697, "mean_bond_length_angstrom": 2.195, "formation_energy_ev_per_atom": -1.786, "static_dielectric_constant": 25.575, "refractive_index": 2.284, "tauc_gap_ev": 3.324, "bulk_modulus_gpa": 36.026, "shear_modulus_gpa": 20.043, "electronic_dielectric_constant": 4.885, "hse06_gap_between_levels_at_gamma_ev": 3.217, "failures": [], "structure_from_the_learned_potential": {"cubic_cell_side_angstrom": 11.99, "positions_angstrom": {"Bi": [[6.586, 8.055, 5.816], [3.063, 0.31, 10.137], [3.026, 5.742, 9.777], [11.793, 4.277, 10.32], [1.738, 2.102, 3.187], [9.145, 10.382, 8.742], [0.025, 6.419, 1.155], [2.375, 7.728, 6.6], [9.015, 6.462, 9.183], [10.682, 1.783, 5.962], [2.879, 9.24, 0.768], [4.798, 4.711, 5.957], [10.198, 3.67, 3.114], [6.924, 5.822, 3.176], [0.47, 10.923, 3.401], [7.118, 1.246, 7.587], [3.849, 10.593, 3.96], [0.28, 0.072, 11.855], [6.616, 10.286, 2.299], [10.427, 6.929, 4.905], [8.588, 4.447, 0.007], [7.002, 1.53, 3.882]], "O": [[11.008, 4.769, 0.352], [9.421, 9.844, 10.917], [4.15, 4.576, 3.72], [0.405, 8.94, 7.485], [11.617, 9.838, 1.163], [2.049, 11.013, 8.375], [7.038, 4.309, 4.783], [5.125, 2.482, 9.177], [1.69, 4.212, 8.572], [8.798, 9.216, 1.756], [8.694, 0.161, 6.667], [6.185, 1.591, 5.794], [8.323, 0.439, 10.37], [2.249, 11.128, 11.777], [3.733, 6.867, 1.861], [5.244, 6.564, 5.047], [2.21, 3.679, 5.597], [6.283, 7.891, 0.951], [8.466, 3.175, 6.974], [11.688, 3.756, 6.84], [9.444, 2.456, 0.388], [2.302, 0.182, 3.851], [9.197, 2.106, 4.249], [4.422, 10.092, 1.882], [10.171, 8.447, 8.719], [6.834, 6.15, 10.831], [1.79, 7.327, 8.804], [0.639, 0.76, 1.825], [1.274, 10.364, 5.6], [2.021, 9.66, 2.706], [5.797, 11.299, 7.969], [4.357, 1.559, 11.683], [0.782, 0.858, 6.776], [1.609, 4.982, 2.368], [4.497, 8.693, 7.663], [10.823, 11.592, 5.354], [8.062, 11.449, 4.041], [10.833, 6.233, 2.946], [9.967, 9.399, 4.269], [0.684, 6.244, 6.384], [11.945, 2.164, 4.218], [11.14, 11.143, 8.165], [9.411, 5.887, 7.177], [4.113, 7.158, 11.204], [0.309, 9.032, 10.45], [1.414, 5.49, 11.107], [3.212, 5.772, 6.992], [9.47, 4.505, 9.972], [10.282, 7.512, 0.183], [1.375, 1.46, 10.677], [5.866, 5.158, 1.244], [6.814, 5.433, 7.16], [7.036, 2.814, 11.355], [2.342, 6.919, 4.323], [5.479, 11.873, 3.434], [6.152, 9.109, 4.07], [8.338, 4.423, 2.377], [8.61, 9.568, 6.522], [9.678, 11.695, 0.743], [6.99, 8.997, 9.108], [11.298, 6.324, 9.429], [8.195, 6.816, 4.927], [9.797, 4.763, 4.968], [4.498, 4.423, 11.154], [4.518, 10.113, 10.282], [7.104, 0.588, 1.104]], "W": [[8.529, 0.876, 0.088], [0.727, 11.133, 7.187], [5.414, 9.754, 8.793], [8.226, 4.753, 6.227], [5.287, 2.844, 10.887], [1.269, 4.541, 6.829], [3.003, 5.835, 3.099], [5.614, 6.531, 0.074], [10.02, 9.27, 0.511], [0.038, 8.06, 9.052], [9.221, 10.705, 5.235]]}}, "structure_relaxed_by_dft": {"cubic_cell_side_angstrom": 11.641, "positions_angstrom": {"Bi": [[6.273, 7.707, 5.557], [2.781, 0.515, 9.819], [3.163, 5.715, 9.213], [0.127, 3.881, 9.822], [1.805, 2.254, 3.181], [8.615, 10.074, 8.599], [0.411, 6.072, 0.973], [2.197, 7.58, 6.199], [8.627, 6.192, 8.977], [10.323, 1.792, 6.058], [2.61, 9.162, 0.684], [4.77, 4.224, 5.55], [10.067, 3.24, 2.982], [7.129, 5.602, 2.97], [0.376, 10.708, 3.419], [6.684, 1.265, 7.398], [3.744, 10.284, 3.911], [11.577, 0.405, 11.619], [6.443, 10.086, 2.155], [10.397, 6.578, 4.703], [8.738, 4.353, 0.091], [6.808, 1.716, 3.675]], "O": [[11.068, 4.342, 0.268], [8.889, 9.337, 10.675], [4.022, 3.956, 3.519], [0.243, 8.635, 7.085], [11.194, 9.664, 1.115], [1.907, 10.571, 8.287], [6.937, 4.095, 4.644], [5.082, 2.934, 8.847], [2.039, 3.942, 8.286], [8.537, 8.694, 1.92], [8.293, 0.14, 6.507], [5.752, 1.877, 5.646], [7.653, 0.34, 10.037], [1.936, 11.175, 11.507], [3.547, 6.853, 1.256], [5.298, 6.072, 4.307], [2.316, 3.189, 5.473], [6.086, 7.97, 0.906], [8.183, 3.042, 6.903], [11.492, 3.713, 6.934], [9.376, 2.2, 0.134], [2.271, 0.26, 3.648], [8.992, 1.83, 4.224], [4.203, 9.964, 1.794], [9.727, 8.202, 8.408], [6.78, 5.852, 11.011], [1.612, 6.997, 8.3], [0.308, 1.122, 1.902], [1.313, 10.187, 5.473], [1.833, 9.319, 2.699], [5.34, 10.855, 7.702], [4.21, 1.728, 11.233], [0.753, 0.927, 6.896], [2.03, 4.771, 2.04], [4.043, 8.295, 7.641], [10.554, 11.252, 5.523], [7.961, 11.005, 3.807], [10.803, 5.74, 2.773], [9.932, 9.113, 4.304], [0.737, 5.899, 5.764], [0.001, 2.308, 4.35], [10.715, 10.795, 8.186], [9.351, 5.665, 7.025], [4.363, 7.353, 10.434], [0.305, 8.708, 10.181], [1.608, 5.272, 10.624], [3.118, 5.574, 6.588], [9.091, 4.224, 9.634], [10.063, 7.116, 0.251], [1.074, 1.841, 10.419], [5.301, 5.328, 1.708], [6.674, 5.371, 7.029], [6.916, 2.869, 11.112], [2.761, 6.662, 3.895], [5.375, 11.58, 3.475], [5.924, 8.824, 3.832], [7.906, 3.637, 2.28], [8.036, 9.193, 6.245], [9.008, 11.219, 0.74], [6.57, 8.737, 9.022], [10.91, 6.145, 9.269], [8.004, 6.549, 4.934], [9.586, 4.488, 4.798], [4.404, 4.624, 11.022], [4.13, 10.138, 10.148], [6.707, 0.895, 1.214]], "W": [[8.055, 0.904, 0.051], [0.592, 10.806, 7.089], [4.958, 9.428, 8.706], [8.077, 4.653, 6.112], [5.195, 3.062, 10.601], [1.483, 4.315, 6.563], [3.498, 5.596, 2.707], [5.328, 6.6, 0.155], [9.665, 8.848, 0.584], [11.541, 7.802, 8.758], [8.929, 10.347, 5.148]]}}, "run_times": ["melt and quench on the learned potential PET-MAD-S 1.6, 6 runs (99 to 104 atoms): 4,823 to 16,939 s each on 4 vCPUs (AMD EPYC, Intel Xeon).", "r²SCAN response to a field in our DFT code, 8 runs (99 atoms): 34 to 55 s each on one H100.", "r²SCAN+rVV10 relaxation in our DFT code, 4 runs (99 atoms): 77 to 167 s each on 8 vCPUs (AMD EPYC, Intel Xeon).", "r²SCAN+rVV10 force constants in our DFT code, along moves proposed by the learned potential PET-MAD-S 1.6, 4 runs (99 atoms): 217 to 951 s each on 8 vCPUs (AMD EPYC, Intel Xeon)."]}